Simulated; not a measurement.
{"formula": "AgPSe4", "space_group": "C2/c", "property": "effective masses", "method": {"name": "r²SCAN+rVV10 without spin–orbit coupling or phonons, as the bare bands' conductivity masses, averaged over each edge's carriers at 300 K", "program": "The DFT code and BoltzTraP2 26.3.1"}, "notes": ["A carrier's mass is the harmonic mean over directions.", "The distance to the next band is the least at one k-point, among the states within 0.1 eV of the edge.", "The remaining notes are on the crystal's structure and ground state.", "r²SCAN+rVV10 puts Cu's and Ag's filled d levels too high, so such a compound's gap is typically 0.6 to 1.1 eV too narrow, and can close."], "caution": "Some of these results are doubtful; see the notes after them.", "structure": {"cell": {"a": 7.365, "b": 17.602, "c": 5.773, "beta": 117.87}, "sites": [["Ag", "4e", 0, 0.1703, 0.25], ["P", "4e", 0, 0.6317, 0.25], ["Se", "8f", 0.1766, 0.2889, 0.1037], ["Se", "8f", 0.2039, 0.4288, 0.6475]], "relaxed_in": "r²SCAN+rVV10", "starting_structure": "a calculated one from the Alexandria database"}, "values": {"electron_mass_mₑ": 1.2, "electron_masses_by_direction_mₑ": {"at 17° from a": 0.64, "along b": 1.4, "at 17° from the normal to the ab plane": 3.9}, "electron_mass_within_layers_mₑ": 1.1, "electron_density_of_states_mass_mₑ": 1.5, "effective_density_of_conduction_states_at_300_K_per_cm3": 4.8e+19, "conduction_bottom_at": "Γ", "distance_to_the_next_conduction_band_eV": 0.83, "hole_mass_mₑ": 0.6, "hole_masses_by_direction_mₑ": {"at 5° from the normal to the bc plane": 0.43, "along b": 0.47, "at 5° from c": 1.8}, "hole_mass_within_layers_mₑ": 0.7, "hole_density_of_states_mass_mₑ": 0.67, "effective_density_of_valence_states_at_300_K_per_cm3": 1.4e+19, "valence_top_at": "Γ", "distance_to_the_next_valence_band_eV": 0.78}, "ground_state": {"method": "r²SCAN+rVV10", "program": "dft", "energy_above_hull_meV_per_atom": 99, "magnetic_order": "none"}, "notes_on_the_results": {"notes": ["The gap of these bands, 0.53 eV, is well under HSE06's with spin–orbit coupling, 1.15, so their edges may be other states than the real ones, or have other shapes."], "on_the_method": {"known_error": "These bands' gap is far from HSE06's, which our tests don't cover, and a light band's mass can then be off by a factor of two or more."}}, "run_times": {"this_property": ["r²SCAN+rVV10 single point with band energies, 5 runs (12 atoms, 72 k-points): from 11 s (bands at 54 k-points) to 32 s (bands at 320 k-points) on 16 vCPUs (AMD EPYC), summing to 1.9 min.", "r²SCAN+rVV10 single point with band energies (12 atoms, 72 k-points, bands at 5 k-points): 21 s on 4 vCPUs (AMD EPYC).", "BoltzTraP2, band interpolation and Boltzmann transport (12 atoms, 3 bands, 571 irreducible k-points): 19 s on 4 vCPUs (AMD EPYC).", "Together these used 33 vCPU-minutes."]}}